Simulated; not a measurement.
{"formula": "Sr4Ca3Sn3N2", "space_group": "Cmmm", "property": "surface energy and work function", "of": {"face": "(0 1 0)", "termination": "Sn, with Sr at 0.35 Å beneath it as cut"}, "method": {"name": "r²SCAN on a slab", "program": "dft", "known_error": "In our r²SCAN tests, work functions were 0.2 eV too low on average and up to 0.7 (37 faces of 16 crystals), and five elements' mean surface energies within 21% of measurement; compounds' are untested."}, "notes": ["The surface stress is rough: in our test on one face of a metal, it went from 0.8 to 1.9 N/m with the mesh and the thickness.", "The cut breaks 15.5 Sr–Sn (3.53 Å) and 7.8 Sn–Sn (3.15 Å) bonds per nm², for the two new faces together.", "The slab is bare and stoichiometric. A learned potential (PET-OMat) chose its cut and starting positions, from which r²SCAN relaxed it. A reconstruction may have been missed, and no other thickness was tried.", "The values leave out spin–orbit coupling."], "caution": "The crystal's structure or ground state is in some doubt; see the notes after the results.", "structure": {"cell": {"a": 4.881, "b": 25.089, "c": 5.271}, "sites": [["Sr", "4i", 0, 0.1963, 0], ["Sr", "4j", 0, 0.0945, 0.5], ["Ca", "2a", 0, 0, 0], ["Ca", "4i", 0, 0.4079, 0], ["Sn", "2c", 0.5, 0, 0.5], ["Sn", "4j", 0, 0.2897, 0.5], ["N", "4i", 0, 0.0993, 0]], "relaxed_in": "r²SCAN", "starting_structure": "a calculated one from the Open Quantum Materials Database", "slab": {"atoms": 12, "thickness_A": 12.5, "surface_cell": {"a": 4.88, "b": 5.27, "gamma": 90.0}}}, "values": {"surface_energy_J_per_m2": 0.74, "work_function_eV": 3.26, "tensile_surface_stress_averaged_over_directions_N_per_m": -0.2, "outer_atoms_move_out_from_slab_middle_A": {"Sn": -0.59}}, "ground_state": {"method": "r²SCAN", "program": "dft", "energy_above_hull_meV_per_atom": 2, "magnetic_order": "none"}, "notes_on_the_results": {"notes": ["Another cut of this face gives 0.63 J/m², as the mean of its two sides.", "The remaining notes are on the crystal's structure and ground state.", "The ground state's bands, in r²SCAN, touch or overlap only slightly, and that functional can close a real gap."]}, "run_times": {"this_property": ["The learned potential PET-OMat, first guess at the structure, which DFT may not use (12 atoms): 9 s on 4 vCPUs (Intel Xeon).", "The learned potential PET-OMat, screening and relaxations of candidate slabs, 3 runs (at most 112 atoms): from 26 s (1 face) to 5.2 min (15 faces) on 16 vCPUs, summing to 6.8 min.", "r²SCAN relaxation in a fixed cell, 5 runs (cell with vacuum): from 15 s (12 atoms, 56 k-points, 5 steps) to 2.6 min (72 atoms, 12 k-points, 6 steps) on 16 vCPUs, summing to 6.5 min.", "r²SCAN single point, 9 runs: from 14 s (12 atoms, 132 k-points, cell with vacuum) to 3.0 min (72 atoms, 24 k-points, cell with vacuum) on 16 vCPUs, summing to 9.0 min.", "Together these used 6.0 vCPU-hours.", "These runs were for 5 cuts of its faces together."]}}